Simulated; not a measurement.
{"formula": "PdAg2Au", "space_group": "P4/mmm", "property": "relaxed structure and formation energy", "method": {"name": "r²SCAN", "program": "dft", "known_error": "On alloys and other crystals with few anions or none in our tests, it missed measured formation enthalpies by 0.05 eV per atom and volumes by 1.5% on average. Its competing phases and elements may have used any of our builds. Put on one zero, their energies agreed within 0.13 meV per atom in nine of ten, but about one magnetic run in fifty ended in another state."}, "notes": ["A learned potential took the relaxation's first steps, and DFT finished it. No distortion of lower symmetry was looked for, except any that an order of spins or orbitals brings, so the crystal may be unstable against one.", "The values with spin–orbit coupling rest on a further run, with no atom moved. All the others leave it out.", "The hull is built from a list of measured and predicted phases of these elements, in the same method. Most of those were relaxed by a learned potential and then loosely by DFT, which in a few left the potential's cell as it was.", "In our tests the cohesive energies of 22 transition metals missed by 0.4 eV per atom on average, and a compound carries its elements' errors in proportion.", "The states at the Fermi level are averaged over about 0.1 eV.", "The formation energy is relative to fcc Pd (ferromagnetic in r²SCAN, unlike the real metal; the moments lower that metal by about 10 meV per Pd atom), fcc Ag and fcc Au."], "structure": {"cell": {"a": 4.048, "c": 4.067}, "sites": [["Pd", "1a", 0, 0, 0], ["Ag", "2e", 0, 0.5, 0.5], ["Au", "1c", 0.5, 0.5, 0]], "relaxed_in": "r²SCAN", "before_relaxation": {"source": "a calculated one from the Alexandria database", "space_group": "P4/mmm", "cell": {"a": 4.079, "c": 4.138}, "sites": [["Pd", "1a", 0, 0, 0], ["Ag", "2e", 0, 0.5, 0.5], ["Au", "1c", 0.5, 0.5, 0]]}}, "values": {"formation_energy_eV_per_atom": -0.116, "energy_above_hull_meV_per_atom": 0, "cohesive_energy_eV_per_atom": 3.43, "band_gap_eV": 0.0, "states_at_fermi_level_per_eV_per_atom": 0.28, "unenhanced_sommerfeld_coefficient_mJ_per_K2_per_mol_of_atoms": 0.65, "density_g_per_cm3": 12.94, "volume_Å3_per_atom": 16.66, "magnetic_order": "none", "formation_energy_with_spin_orbit_eV_per_atom": -0.116, "band_gap_with_spin_orbit_eV": 0.0, "states_at_fermi_level_with_spin_orbit_per_eV_per_atom": 0.28, "dimensions_of_bonding": 3, "is_polar": false, "nearest_neighbours_Å": {"Ag–Ag": 2.86, "Pd–Au": 2.86}, "neighbours": {"Pd": "4 Au at 2.86 Å and 8 Ag at 2.87 Å [cuboctahedron]", "Ag": "4 Ag at 2.86 Å, 4 Pd at 2.87 Å and 4 Au at 2.87 Å [cuboctahedron]", "Au": "4 Pd at 2.86 Å and 8 Ag at 2.87 Å [cuboctahedron]"}, "lowest_mixture_of_other_formulas": [{"formula": "Pd2Ag4Au3", "space_group": "C2/m", "share_of_atoms": 0.529, "formation_energy_eV_per_atom": -0.115, "structure_is_from": "Alexandria"}, {"formula": "Pd2Ag5Au", "space_group": "Pbam", "share_of_atoms": 0.353, "formation_energy_eV_per_atom": -0.093, "structure_is_from": "Alexandria"}, {"formula": "Pd3Ag3Au2", "space_group": "Pmmm", "share_of_atoms": 0.118, "formation_energy_eV_per_atom": -0.113, "structure_is_from": "Alexandria"}], "energy_above_that_mixture_meV_per_atom": -9}, "notes_on_the_results": {"notes": ["Learned potentials relaxed some other structures of this formula and put them higher, and DFT didn't calculate them. The nearest is in space group Fm-3m, and is estimated to lie about 60 meV per atom higher.", "The relaxed crystal is itself among the listed phases, one from Alexandria.", "No lower state came from starting with parallel spins."]}, "run_times": {"relaxation_and_ground_state": ["The learned potential PET-MAD, first guess at the structure, which DFT may not use (4 atoms): 14 s on 4 vCPUs (AMD EPYC).", "r²SCAN single point, 4 runs (4 atoms): from 5 s (432 k-points, light settings) to 9 s (432 k-points, spin-polarised, light settings) on 4 vCPUs (AMD EPYC), summing to 28 s.", "r²SCAN relaxation (4 atoms, 588 k-points, 5 steps): 10 s on 4 vCPUs (AMD EPYC).", "r²SCAN relaxation (4 atoms, 3,136 k-points, 6 steps): 11 s on 16 vCPUs (AMD EPYC).", "r²SCAN single point with band energies (4 atoms, 640 k-points, bands at 283 k-points): 11 s on 4 vCPUs (AMD EPYC).", "r²SCAN single point with density of states (4 atoms, 2,000 k-points): 16 s on 4 vCPUs (AMD EPYC).", "r²SCAN+SOC single point with density of states (4 atoms, 2,000 k-points): 21 s on 16 vCPUs (AMD EPYC).", "Together these used 14 vCPU-minutes."]}}